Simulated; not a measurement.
{"formula": "BaNiSn", "space_group": "P2_1/c", "property": "Bader charges", "method": {"name": "r²SCAN, with Bader's analysis of the density", "program": "our DFT code", "known_error": "In our tests on over 100 crystals, our DFT code's and VASP's mean charges of an element differed by 0.01 e in the median, and by about 0.3 e at most, in perchlorates, where our DFT code's match a calculation with all the electrons."}, "notes": ["A Bader charge is not an oxidation state: in a salt it's usually smaller, and in an alloy it also counts how the atoms share the space.", "Our own script averages the atoms' charges, and gives any maximum of the density on a bond between two like atoms of a non-metal or metalloid to those atoms.", "Electrons between the atoms, as in an electride, count as an atom's unless the density has a maximum there.", "The values leave out spin–orbit coupling."], "structure": {"cell": {"a": 6.829, "b": 6.891, "c": 8.317, "beta": 122.3}, "sites": [["Ba", "4e", 0.1986, 0.1477, 0.4063], ["Ni", "4e", 0.3974, 0.599, 0.3444], ["Sn", "4e", 0.2952, 0.6484, 0.5923]], "relaxed_in": "r²SCAN", "starting_structure": "a calculated one from the Alexandria database"}, "values": {"mean_charges_e": {"Ba": 1.2, "Ni": -0.61, "Sn": -0.6}, "mean_basin_volumes_Å3": {"Ba": 29.0, "Ni": 20.1, "Sn": 33.6}}, "ground_state": {"method": "r²SCAN", "program": "our DFT code", "energy_above_hull_meV_per_atom": 65, "magnetic_order": "none"}, "run_times": {"this_property": ["Our DFT code, r²SCAN single point with Bader charges (12 atoms, 288 k-points): 25 s on 16 vCPUs (AMD EPYC)."]}}